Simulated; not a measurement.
{"material": "amorphous SiO₂ on InSb", "family": "amorphous insulators on silicon, germanium and other cubic channels", "design": {"channel": "InSb", "host": "Si", "guest": null, "share": 0.1, "nitrogen": 0}, "what": "one periodic stack of amorphous SiO₂ and InSb(001), with two interfaces", "formula": "In48O146Sb40Si67", "method": "A stack is periodic, with two abrupt interfaces on InSb(001), and has no native oxide, interlayer, hydrogen or fixed charge. Both of the channel's faces end in In. The insulator has just enough extra anions to take the electrons of the faces' cut bonds. The insulator was melted and quenched between the faces by the learned potential PET-MAD, with every mass set to 25 u, under restraints that keep the channel whole, its back bonds free of anions, the anions apart and the film unpolarised. Then r²SCAN relaxed it for up to about eight steps at one k-point, with the channel's inner planes held, and lined up the two sides by the potentials at their atoms. The insulator's edges are medians over 6 cells of the glass alone, which PET-MAD quenched and r²SCAN relaxed. They are from PBE0 with 1/ε∞ of exact exchange, in one snapshot of PET-MAD's zero-point and 300 K vibrations. The channel's edges are HSE06's at r²SCAN's lattice, with the valence edge raised as spin–orbit coupling raises r²SCAN's. The code is our DFT code, but for the channel's lattice and spin–orbit shift and the glass's ε∞, which are VASP's.", "check_against_measurements": {"summary": "This method failed its check, against internal photoemission from one group on 12 channels and photoemission from seven groups on silicon. Between channels, a change in the insulator's conduction edge over the channel's valence edge was 0.68 eV off (root mean square), where 0.5 was allowed and predicting no change gives 0.70. A change of insulator was 0.69 eV off for electrons, against 0.64, and 0.87 for holes, against 0.92. Without silica, both were about twice as far off as predicting no change. Against internal photoemission, the conduction edges of insulators other than silica lay 0.5 eV too low on silicon, on average, and 0.5 eV too high on germanium. Barriers for holes were 0.7 eV too high on average, and Al₂O₃'s and HfO₂'s on silicon 0.9 to 2.3 eV too high. Nine of the alloy channels weren't compared, SiGe among them. The channel's gap, which the barrier for electrons subtracts, is unchecked, as are the density, the permittivity and the bonds.", "properties": {}}, "caveats": ["The potential feels no long-range field, and it sets where the ions near the interface end up, and so the interface's dipole. Melting eight pairs again in r²SCAN moved their mean barriers by up to 0.7 eV, and the standard errors leave that out.", "A stack has a gap if r²SCAN gives it over 0.3 eV at its one k-point. The others are averaged in, and the mean is unsound if they are the majority.", "By our own rule, a cell is partly crystallised if its cations' strongest Bragg peak is over half a perfect crystal's. Glassy ones have 0.15 to 0.4 of it, and some lie between.", "The hybrid's gaps of these glasses can miss those of real films by about 2 eV either way. Silica's is 9.9 eV against a measured 8.9 (Afanas'ev and Stesmans, 2000)."], "caution": "Some of these results are doubtful; see the notes after them.", "this_stack": {"electron_barrier_ev": 4.9, "hole_barrier_ev": 4.913, "r2scan_gap_at_one_k_point_ev": 0.871}, "mean_of_all_stacks": {"electron_barrier_ev": 4.826, "hole_barrier_ev": 4.987, "percent_with_a_gap": 70.0}, "partly_crystallised": false, "strongest_bragg_peak_of_the_cations": 0.152, "mean_atom_of_the_channel_faces": {"bonds_to_insulator_anions": 2.312, "bonds_to_insulator_cations": 0.312, "bonds_along_the_face": 0.0, "share_with_under_four_bonds": 0.125}, "largest_force_left_ev_angstrom": 0.113, "quench_ps": 13.8, "structure_from_learned_potential": {"lattice_angstrom": [[13.113, 0.0, 0.0], [0.0, 13.113, 0.0], [0.0, 0.0, 35.121]], "sites_fractional": [["In", 0.0095, 0.0287, 0.4755], ["In", 0.2637, 0.1798, 0.4617], ["In", 0.9848, 0.4855, 0.4381], ["In", 0.2039, 0.7761, 0.4689], ["In", 0.4714, 0.9635, 0.4792], ["In", 0.8201, 0.2707, 0.475], ["In", 0.4941, 0.5055, 0.4361], ["In", 0.7454, 0.7452, 0.4869], ["Sb", 0.1455, 0.3562, 0.4201], ["Sb", 0.4009, 0.1008, 0.4117], ["Sb", 0.0966, 0.8883, 0.4158], ["Sb", 0.3537, 0.6574, 0.4199], ["Sb", 0.6471, 0.3683, 0.4187], ["Sb", 0.8748, 0.1224, 0.4201], ["Sb", 0.626, 0.8644, 0.4296], ["Sb", 0.8553, 0.6393, 0.4168], ["In", 0.0025, 0.2504, 0.3732], ["In", 0.2461, 0.9937, 0.3724], ["In", 0.9937, 0.744, 0.3713], ["In", 0.252, 0.5032, 0.3745], ["In", 0.509, 0.2581, 0.3725], ["In", 0.7394, 0.9909, 0.3759], ["In", 0.5044, 0.7592, 0.3746], ["In", 0.7508, 0.5009, 0.3707], ["Sb", 0.125, 0.125, 0.3267], ["Sb", 0.375, 0.375, 0.3267], ["Sb", 0.125, 0.625, 0.3267], ["Sb", 0.375, 0.875, 0.3267], ["Sb", 0.625, 0.125, 0.3267], ["Sb", 0.875, 0.375, 0.3267], ["Sb", 0.625, 0.625, 0.3267], ["Sb", 0.875, 0.875, 0.3267], ["In", 0.0, 0.0, 0.28], ["In", 0.25, 0.25, 0.28], ["In", 0.0, 0.5, 0.28], ["In", 0.25, 0.75, 0.28], ["In", 0.5, 0.0, 0.28], ["In", 0.75, 0.25, 0.28], ["In", 0.5, 0.5, 0.28], ["In", 0.75, 0.75, 0.28], ["Sb", 0.125, 0.375, 0.2334], ["Sb", 0.375, 0.125, 0.2334], ["Sb", 0.125, 0.875, 0.2334], ["Sb", 0.375, 0.625, 0.2334], ["Sb", 0.625, 0.375, 0.2334], ["Sb", 0.875, 0.125, 0.2334], ["Sb", 0.625, 0.875, 0.2334], ["Sb", 0.875, 0.625, 0.2334], ["In", 0.0, 0.25, 0.1867], ["In", 0.25, 0.0, 0.1867], ["In", 0.0, 0.75, 0.1867], ["In", 0.25, 0.5, 0.1867], ["In", 0.5, 0.25, 0.1867], ["In", 0.75, 0.0, 0.1867], ["In", 0.5, 0.75, 0.1867], ["In", 0.75, 0.5, 0.1867], ["Sb", 0.125, 0.125, 0.14], ["Sb", 0.375, 0.375, 0.14], ["Sb", 0.125, 0.625, 0.14], ["Sb", 0.375, 0.875, 0.14], ["Sb", 0.625, 0.125, 0.14], ["Sb", 0.875, 0.375, 0.14], ["Sb", 0.625, 0.625, 0.14], ["Sb", 0.875, 0.875, 0.14], ["In", 0.9981, 0.0103, 0.0906], ["In", 0.2406, 0.2545, 0.0895], ["In", 0.0077, 0.4963, 0.0915], ["In", 0.2501, 0.7528, 0.09], ["In", 0.4941, 0.0036, 0.0935], ["In", 0.7681, 0.2329, 0.0959], ["In", 0.489, 0.5115, 0.0965], ["In", 0.7555, 0.7443, 0.0993], ["Sb", 0.1323, 0.3865, 0.035], ["Sb", 0.3552, 0.1095, 0.0431], ["Sb", 0.1367, 0.9017, 0.043], ["Sb", 0.3929, 0.6387, 0.0452], ["Sb", 0.6164, 0.3596, 0.0657], ["Sb", 0.8773, 0.1316, 0.04], ["Sb", 0.6395, 0.8781, 0.0566], ["Sb", 0.8638, 0.6199, 0.0529], ["In", 0.9519, 0.3069, 0.9938], ["In", 0.242, 0.0303, 0.978], ["In", 0.9979, 0.7585, 0.018], ["In", 0.3161, 0.4834, 0.997], ["In", 0.4966, 0.2452, 0.0154], ["In", 0.7324, 0.9862, 0.9986], ["In", 0.5177, 0.7984, 1.0], ["In", 0.7138, 0.4887, 0.0171], ["O", 0.5029, 0.8904, 0.5283], ["O", 0.6068, 0.679, 0.7934], ["O", 0.0921, 0.6076, 0.728], ["O", 0.2619, 0.9346, 0.7463], ["O", 0.3308, 0.4544, 0.853], ["Si", 0.1102, 0.5226, 0.8204], ["O", 0.3047, 0.286, 0.5086], ["Si", 0.5152, 0.2611, 0.7365], ["Si", 0.0459, 0.1003, 0.717], ["O", 0.7907, 0.7969, 0.8015], ["O", 0.8901, 0.0565, 0.624], ["O", 0.3238, 0.0772, 0.7993], ["O", 0.8238, 0.3364, 0.798], ["O", 0.3955, 0.6501, 0.8193], ["O", 0.4434, 0.9391, 0.9185], ["O", 0.291, 0.1965, 0.5754], ["Si", 0.3521, 0.1566, 0.8336], ["Si", 0.5902, 0.4189, 0.5899], ["Si", 0.252, 0.3576, 0.8494], ["Si", 0.0726, 0.5406, 0.6897], ["O", 0.2475, 0.9226, 0.9365], ["Si", 0.549, 0.0366, 0.749], ["O", 0.6977, 0.5988, 0.5012], ["O", 0.5689, 0.2662, 0.9602], ["Si", 0.8817, 0.0055, 0.6651], ["Si", 0.7071, 0.825, 0.8907], ["O", 0.6919, 0.4129, 0.8503], ["O", 0.6306, 0.9837, 0.5756], ["O", 0.9011, 0.1178, 0.8974], ["O", 0.5605, 0.4013, 0.9087], ["O", 0.6033, 0.1468, 0.5331], ["O", 0.0573, 0.2211, 0.7103], ["O", 0.3396, 0.5709, 0.9506], ["O", 0.2118, 0.3355, 0.7324], ["O", 0.6034, 0.0785, 0.7877], ["Si", 0.9309, 0.4472, 0.5294], ["O", 0.9119, 0.4123, 0.4847], ["O", 0.4055, 0.3052, 0.7247], ["Si", 0.7586, 0.3139, 0.8363], ["O", 0.1029, 0.1218, 0.8878], ["Si", 0.0092, 0.2318, 0.5373], ["Si", 0.6447, 0.1692, 0.9499], ["O", 0.6568, 0.1705, 0.6051], ["Si", 0.6645, 0.4549, 0.8918], ["O", 0.3298, 0.5149, 0.6047], ["O", 0.2861, 0.8858, 0.4968], ["O", 0.6336, 0.8339, 0.6626], ["O", 0.5991, 0.9202, 0.9664], ["O", 0.3572, 0.0332, 0.6755], ["O", 0.4481, 0.6154, 0.7494], ["O", 0.7222, 0.2631, 0.6672], ["Si", 0.8503, 0.7286, 0.5906], ["O", 0.6271, 0.5169, 0.5653], ["O", 0.2135, 0.0739, 0.6268], ["O", 0.9507, 0.7369, 0.6928], ["Si", 0.1114, 0.6152, 0.5453], ["O", 0.9113, 0.5863, 0.9294], ["O", 0.2274, 0.1591, 0.9452], ["O", 0.9547, 0.897, 0.7843], ["O", 0.8242, 0.8621, 0.8923], ["O", 0.3599, 0.0682, 0.501], ["Si", 0.1972, 0.8424, 0.8162], ["O", 0.4761, 0.1597, 0.8389], ["O", 0.2844, 0.7146, 0.6281], ["O", 0.9029, 0.7548, 0.4912], ["O", 0.5882, 0.7936, 0.5875], ["Si", 0.5615, 0.9667, 0.9256], ["O", 0.4208, 0.3707, 0.975], ["O", 0.6298, 0.92, 0.8911], ["O", 0.9721, 0.3447, 0.55], ["O", 0.6463, 0.577, 0.8962], ["O", 0.9537, 0.5447, 0.6784], ["O", 0.5073, 0.5117, 0.8175], ["Si", 0.7276, 0.5623, 0.5434], ["O", 0.8525, 0.4467, 0.9851], ["Si", 0.027, 0.9916, 0.7974], ["Si", 0.2944, 0.4839, 0.5622], ["Si", 0.3931, 0.468, 0.6416], ["O", 0.9545, 0.9076, 0.661], ["Si", 0.4686, 0.6286, 0.704], ["O", 0.5335, 0.2685, 0.7818], ["Si", 0.2598, 0.9992, 0.5119], ["O", 0.3824, 0.8577, 0.984], ["O", 0.1196, 0.6065, 0.8537], ["O", 0.9358, 0.689, 0.7746], ["Si", 0.168, 0.661, 0.7588], ["O", 0.3168, 0.873, 0.8107], ["O", 0.6509, 0.6466, 0.6343], ["O", 0.9879, 0.522, 0.8118], ["O", 0.0978, 0.853, 0.7144], ["Si", 0.8935, 0.6484, 0.6699], ["Si", 0.412, 0.5459, 0.8461], ["Si", 0.5958, 0.2698, 0.5252], ["O", 0.098, 0.7792, 0.6438], ["O", 0.1491, 0.4096, 0.8318], ["O", 0.7676, 0.4386, 0.9176], ["O", 0.3237, 0.3825, 0.663], ["O", 0.3001, 0.1216, 0.8734], ["Si", 0.9991, 0.0574, 0.8818], ["Si", 0.8779, 0.135, 0.5902], ["O", 0.6007, 0.3339, 0.7177], ["O", 0.3061, 0.2698, 0.8232], ["O", 0.2678, 0.2054, 0.6812], ["O", 0.4428, 0.5892, 0.8875], ["Si", 0.0278, 0.8224, 0.678], ["Si", 0.9812, 0.7977, 0.5218], ["O", 0.8418, 0.2443, 0.6068], ["Si", 0.4122, 0.6427, 0.9271], ["Si", 0.5321, 0.3869, 0.9539], ["O", 0.9278, 0.7902, 0.9526], ["O", 0.7029, 0.8493, 0.5268], ["O", 0.7918, 0.6067, 0.817], ["O", 0.1469, 0.0517, 0.696], ["O", 0.7443, 0.2099, 0.9286], ["O", 0.7755, 0.6613, 0.5644], ["Si", 0.6589, 0.7697, 0.6241], ["O", 0.1694, 0.0611, 0.4874], ["O", 0.858, 0.5048, 0.758], ["O", 0.9006, 0.6597, 0.6239], ["Si", 0.3013, 0.3107, 0.7007], ["Si", 0.727, 0.2627, 0.6217], ["O", 0.5197, 0.1402, 0.7252], ["O", 0.418, 0.8734, 0.633], ["Si", 0.2883, 0.0792, 0.5903], ["O", 0.2695, 0.8544, 0.6788], ["Si", 0.9156, 0.7897, 0.8009], ["O", 0.1491, 0.5862, 0.6577], ["O", 0.3908, 0.4488, 0.5356], ["Si", 0.8249, 0.5131, 0.9473], ["O", 0.8232, 0.4817, 0.5462], ["O", 0.1374, 0.9482, 0.8093], ["O", 0.9953, 0.951, 0.9071], ["O", 0.8068, 0.3426, 0.724], ["O", 0.7927, 0.0978, 0.559], ["Si", 0.6059, 0.8764, 0.5526], ["O", 0.5277, 0.664, 0.9501], ["O", 0.6607, 0.1272, 0.9924], ["O", 0.0203, 0.5356, 0.5336], ["O", 0.2216, 0.3841, 0.567], ["O", 0.9818, 0.0413, 0.8361], ["O", 0.218, 0.2972, 0.8883], ["Si", 0.0787, 0.7202, 0.8632], ["O", 0.5905, 0.6186, 0.7038], ["Si", 0.5735, 0.1818, 0.8112], ["Si", 0.1639, 0.6827, 0.6296], ["Si", 0.3524, 0.7892, 0.6555], ["O", 0.04, 0.0699, 0.762], ["O", 0.6789, 0.7491, 0.8565], ["O", 0.9758, 0.7604, 0.8409], ["O", 0.9364, 0.0708, 0.6984], ["O", 0.1728, 0.7994, 0.8581], ["Si", 0.3562, 0.867, 0.9387], ["O", 0.9401, 0.7798, 0.5653], ["O", 0.7346, 0.595, 0.9634], ["Si", 0.8937, 0.5812, 0.7911], ["O", 0.0924, 0.7191, 0.5185], ["O", 0.0216, 0.9111, 0.5142], ["O", 0.5535, 0.0129, 0.6551], ["O", 0.58, 0.0895, 0.9245], ["O", 0.0867, 0.4193, 0.6917], ["O", 0.761, 0.9881, 0.6726], ["O", 0.8392, 0.2869, 0.8692], ["Si", 0.8745, 0.3823, 0.7593], ["Si", 0.3407, 0.9652, 0.7803], ["Si", 0.6794, 0.5901, 0.6747], ["O", 0.186, 0.563, 0.7864], ["Si", 0.0876, 0.3332, 0.7245], ["O", 0.4172, 0.5448, 0.6763], ["O", 0.4536, 0.9656, 0.7622], ["Si", 0.4003, 0.3673, 0.5001], ["O", 0.7058, 0.3076, 0.5116], ["Si", 0.9874, 0.6802, 0.942], ["O", 0.1308, 0.2341, 0.5305], ["Si", 0.6437, 0.9506, 0.6777], ["O", 0.5019, 0.4362, 0.6219], ["O", 0.6999, 0.4679, 0.6768], ["O", 0.2413, 0.0057, 0.5576], ["O", 0.5021, 0.2975, 0.4959], ["O", 0.595, 0.468, 0.9776], ["O", 0.4043, 0.0538, 0.6035], ["O", 0.0477, 0.651, 0.9798], ["O", 0.9882, 0.1509, 0.5709], ["Si", 0.6461, 0.6441, 0.9347], ["O", 0.782, 0.6459, 0.6881], ["Si", 0.2353, 0.2743, 0.5479], ["O", 0.6927, 0.3748, 0.6087], ["O", 0.2503, 0.7251, 0.733], ["O", 0.1161, 0.6488, 0.589], ["O", 0.5519, 0.3278, 0.5625], ["O", 0.2255, 0.567, 0.5382], ["O", 0.8414, 0.9673, 0.9583], ["O", 0.0571, 0.7142, 0.9076], ["O", 0.4283, 0.7339, 0.6855], ["O", 0.1434, 0.7562, 0.7883], ["Si", 0.2455, 0.0884, 0.6713], ["Si", 0.496, 0.6192, 0.7921], ["Si", 0.2113, 0.1741, 0.9], ["Si", 0.8971, 0.8966, 0.9279], ["Si", 0.4364, 0.9937, 0.6424], ["Si", 0.2207, 0.8429, 0.72], ["O", 0.7751, 0.8058, 0.6131], ["O", 0.365, 0.7544, 0.9194], ["O", 0.6195, 0.9642, 0.7228], ["O", 0.9976, 0.3589, 0.7557], ["O", 0.9553, 0.1895, 0.4992], ["Si", 0.8566, 0.2278, 0.9092], ["O", 0.6901, 0.7567, 0.9289], ["Si", 0.6696, 0.0966, 0.568], ["O", 0.3787, 0.4192, 0.4603], ["Si", 0.7081, 0.3559, 0.6969], ["Si", 0.7142, 0.7054, 0.8158], ["O", 0.6761, 0.2218, 0.8318], ["O", 0.9336, 0.285, 0.9374]]}, "structure_after_r2scan": {"lattice_angstrom": [[13.113, 0.0, 0.0], [0.0, 13.113, 0.0], [0.0, 0.0, 35.121]], "sites_fractional": [["In", 0.0125, 0.021, 0.4775], ["In", 0.2685, 0.1724, 0.4619], ["In", 0.9896, 0.4808, 0.4412], ["In", 0.2086, 0.7694, 0.4688], ["In", 0.4732, 0.955, 0.4812], ["In", 0.8243, 0.2607, 0.4774], ["In", 0.4968, 0.5007, 0.4393], ["In", 0.7477, 0.7357, 0.4876], ["Sb", 0.1472, 0.3503, 0.4222], ["Sb", 0.4068, 0.0944, 0.4112], ["Sb", 0.098, 0.8845, 0.4164], ["Sb", 0.3562, 0.6505, 0.421], ["Sb", 0.6482, 0.3652, 0.4202], ["Sb", 0.8788, 0.1174, 0.4215], ["Sb", 0.6275, 0.8598, 0.4313], ["Sb", 0.8585, 0.6326, 0.4188], ["In", 0.0016, 0.2494, 0.3739], ["In", 0.2463, 0.9938, 0.3727], ["In", 0.9921, 0.7416, 0.3716], ["In", 0.2498, 0.4991, 0.375], ["In", 0.5077, 0.2581, 0.373], ["In", 0.7387, 0.9902, 0.3769], ["In", 0.505, 0.7589, 0.375], ["In", 0.7493, 0.4987, 0.3712], ["Sb", 0.125, 0.125, 0.3267], ["Sb", 0.375, 0.375, 0.3267], ["Sb", 0.125, 0.625, 0.3267], ["Sb", 0.375, 0.875, 0.3267], ["Sb", 0.625, 0.125, 0.3267], ["Sb", 0.875, 0.375, 0.3267], ["Sb", 0.625, 0.625, 0.3267], ["Sb", 0.875, 0.875, 0.3267], ["In", 0.0, 0.0, 0.28], ["In", 0.25, 0.25, 0.28], ["In", 0.0, 0.5, 0.28], ["In", 0.25, 0.75, 0.28], ["In", 0.5, 0.0, 0.28], ["In", 0.75, 0.25, 0.28], ["In", 0.5, 0.5, 0.28], ["In", 0.75, 0.75, 0.28], ["Sb", 0.125, 0.375, 0.2334], ["Sb", 0.375, 0.125, 0.2334], ["Sb", 0.125, 0.875, 0.2334], ["Sb", 0.375, 0.625, 0.2334], ["Sb", 0.625, 0.375, 0.2334], ["Sb", 0.875, 0.125, 0.2334], ["Sb", 0.625, 0.875, 0.2334], ["Sb", 0.875, 0.625, 0.2334], ["In", 0.0, 0.25, 0.1867], ["In", 0.25, 0.0, 0.1867], ["In", 0.0, 0.75, 0.1867], ["In", 0.25, 0.5, 0.1867], ["In", 0.5, 0.25, 0.1867], ["In", 0.75, 0.0, 0.1867], ["In", 0.5, 0.75, 0.1867], ["In", 0.75, 0.5, 0.1867], ["Sb", 0.125, 0.125, 0.14], ["Sb", 0.375, 0.375, 0.14], ["Sb", 0.125, 0.625, 0.14], ["Sb", 0.375, 0.875, 0.14], ["Sb", 0.625, 0.125, 0.14], ["Sb", 0.875, 0.375, 0.14], ["Sb", 0.625, 0.625, 0.14], ["Sb", 0.875, 0.875, 0.14], ["In", 0.9995, 0.0087, 0.0903], ["In", 0.242, 0.2539, 0.088], ["In", 0.0079, 0.4958, 0.0903], ["In", 0.2532, 0.749, 0.0896], ["In", 0.4911, 0.0044, 0.0937], ["In", 0.771, 0.2306, 0.0962], ["In", 0.4868, 0.5125, 0.0964], ["In", 0.7553, 0.7445, 0.0991], ["Sb", 0.1323, 0.3871, 0.0329], ["Sb", 0.3558, 0.1064, 0.0411], ["Sb", 0.1351, 0.8956, 0.0417], ["Sb", 0.3925, 0.6347, 0.0425], ["Sb", 0.616, 0.3561, 0.0669], ["Sb", 0.8766, 0.1285, 0.0387], ["Sb", 0.6338, 0.8749, 0.0563], ["Sb", 0.8559, 0.6146, 0.0516], ["In", 0.9537, 0.3038, 0.9922], ["In", 0.2342, 0.0124, 0.9778], ["In", 0.9926, 0.7523, 0.0188], ["In", 0.3114, 0.4841, 0.9912], ["In", 0.527, 0.2138, 0.0188], ["In", 0.7294, 0.9849, 0.9993], ["In", 0.5159, 0.7949, 0.998], ["In", 0.7072, 0.4785, 0.0146], ["O", 0.5031, 0.8809, 0.5304], ["O", 0.6025, 0.6622, 0.7954], ["O", 0.0917, 0.5878, 0.7293], ["O", 0.2581, 0.9214, 0.7485], ["O", 0.3238, 0.4394, 0.8541], ["Si", 0.1046, 0.5083, 0.8222], ["O", 0.3049, 0.2777, 0.51], ["Si", 0.5118, 0.2506, 0.74], ["Si", 0.0461, 0.0872, 0.7177], ["O", 0.7866, 0.7819, 0.8009], ["O", 0.8897, 0.0306, 0.623], ["O", 0.3206, 0.0628, 0.8019], ["O", 0.8198, 0.3188, 0.796], ["O", 0.3916, 0.6344, 0.8213], ["O", 0.4421, 0.9458, 0.9171], ["O", 0.2958, 0.1866, 0.5768], ["Si", 0.3464, 0.1421, 0.8365], ["Si", 0.5949, 0.408, 0.5912], ["Si", 0.2453, 0.3426, 0.8511], ["Si", 0.0723, 0.5251, 0.69], ["O", 0.2466, 0.9155, 0.9328], ["Si", 0.5456, 0.0259, 0.7515], ["O", 0.6995, 0.589, 0.5026], ["O", 0.5525, 0.2579, 0.9585], ["Si", 0.88, 0.9912, 0.666], ["Si", 0.7023, 0.815, 0.891], ["O", 0.694, 0.406, 0.8475], ["O", 0.634, 0.9744, 0.5763], ["O", 0.8919, 0.1088, 0.8975], ["O", 0.5645, 0.3878, 0.9056], ["O", 0.6048, 0.1377, 0.5333], ["O", 0.0592, 0.2081, 0.7128], ["O", 0.3179, 0.6004, 0.9527], ["O", 0.2123, 0.3262, 0.7331], ["O", 0.5967, 0.0667, 0.7909], ["Si", 0.934, 0.4381, 0.5313], ["O", 0.9157, 0.4026, 0.4867], ["O", 0.406, 0.2956, 0.7246], ["Si", 0.7556, 0.3028, 0.8351], ["O", 0.0937, 0.1131, 0.8881], ["Si", 0.01, 0.2223, 0.5412], ["Si", 0.6387, 0.1699, 0.9477], ["O", 0.6523, 0.1602, 0.606], ["Si", 0.6646, 0.4467, 0.8892], ["O", 0.3356, 0.5068, 0.6059], ["O", 0.2911, 0.8805, 0.4962], ["O", 0.6356, 0.825, 0.665], ["O", 0.5968, 0.9208, 0.9654], ["O", 0.3571, 0.0232, 0.6771], ["O", 0.4463, 0.5973, 0.7514], ["O", 0.6997, 0.253, 0.6696], ["Si", 0.8517, 0.7195, 0.5922], ["O", 0.6311, 0.5072, 0.5672], ["O", 0.215, 0.0632, 0.6276], ["O", 0.9552, 0.7157, 0.6949], ["Si", 0.1141, 0.6065, 0.5469], ["O", 0.9068, 0.5819, 0.9299], ["O", 0.2156, 0.1443, 0.9469], ["O", 0.9503, 0.8829, 0.7852], ["O", 0.8198, 0.8496, 0.8934], ["O", 0.3632, 0.0622, 0.5018], ["Si", 0.1929, 0.8284, 0.8173], ["O", 0.4703, 0.1454, 0.8431], ["O", 0.2843, 0.7043, 0.6306], ["O", 0.9053, 0.7465, 0.4932], ["O", 0.5894, 0.786, 0.5897], ["Si", 0.5616, 0.9647, 0.9239], ["O", 0.4024, 0.387, 0.9589], ["O", 0.6268, 0.9112, 0.8901], ["O", 0.9718, 0.3357, 0.5528], ["O", 0.6397, 0.5679, 0.8945], ["O", 0.9535, 0.5268, 0.6783], ["O", 0.5027, 0.4955, 0.8204], ["Si", 0.7303, 0.5535, 0.5448], ["O", 0.8474, 0.4379, 0.9834], ["Si", 0.0222, 0.9776, 0.7984], ["Si", 0.2982, 0.4752, 0.5636], ["Si", 0.3976, 0.4576, 0.6426], ["O", 0.9456, 0.8884, 0.6655], ["Si", 0.469, 0.6175, 0.7065], ["O", 0.5188, 0.2539, 0.7858], ["Si", 0.2633, 0.993, 0.5124], ["O", 0.3814, 0.8511, 0.98], ["O", 0.1107, 0.5912, 0.8561], ["O", 0.9334, 0.6741, 0.7756], ["Si", 0.164, 0.6465, 0.7601], ["O", 0.3129, 0.8588, 0.8123], ["O", 0.6497, 0.6385, 0.6366], ["O", 0.9827, 0.5064, 0.8127], ["O", 0.0952, 0.8411, 0.7163], ["Si", 0.8944, 0.6317, 0.671], ["Si", 0.4057, 0.5301, 0.8483], ["Si", 0.5972, 0.2611, 0.5259], ["O", 0.097, 0.7689, 0.6456], ["O", 0.1429, 0.3949, 0.8331], ["O", 0.7685, 0.4342, 0.9147], ["O", 0.3251, 0.374, 0.6637], ["O", 0.2919, 0.1077, 0.8758], ["Si", 0.9907, 0.0482, 0.8821], ["Si", 0.8772, 0.1216, 0.5936], ["O", 0.6023, 0.3254, 0.7258], ["O", 0.2995, 0.2542, 0.8252], ["O", 0.2669, 0.1961, 0.6816], ["O", 0.4313, 0.571, 0.8904], ["Si", 0.0257, 0.807, 0.6804], ["Si", 0.9842, 0.7889, 0.5238], ["O", 0.8397, 0.2232, 0.6159], ["Si", 0.4046, 0.6435, 0.9261], ["Si", 0.5215, 0.3801, 0.9496], ["O", 0.924, 0.7836, 0.954], ["O", 0.703, 0.8379, 0.528], ["O", 0.7893, 0.5941, 0.8187], ["O", 0.1481, 0.0401, 0.697], ["O", 0.7416, 0.2136, 0.9299], ["O", 0.777, 0.6531, 0.5658], ["Si", 0.6598, 0.7612, 0.6262], ["O", 0.1728, 0.0549, 0.4882], ["O", 0.8521, 0.492, 0.7591], ["O", 0.9011, 0.6488, 0.6253], ["Si", 0.3013, 0.3013, 0.701], ["Si", 0.7219, 0.2491, 0.625], ["O", 0.5188, 0.1303, 0.7278], ["O", 0.4186, 0.8617, 0.636], ["Si", 0.2908, 0.069, 0.5913], ["O", 0.2683, 0.8439, 0.6812], ["Si", 0.9117, 0.7752, 0.8015], ["O", 0.1484, 0.5752, 0.6589], ["O", 0.3932, 0.4404, 0.5363], ["Si", 0.8207, 0.5064, 0.946], ["O", 0.8264, 0.4739, 0.5477], ["O", 0.1318, 0.9339, 0.8111], ["O", 0.9887, 0.9427, 0.9077], ["O", 0.8078, 0.333, 0.7217], ["O", 0.793, 0.0942, 0.5607], ["Si", 0.607, 0.8667, 0.5541], ["O", 0.5205, 0.6527, 0.9496], ["O", 0.6514, 0.1269, 0.9911], ["O", 0.0243, 0.5256, 0.5349], ["O", 0.2264, 0.3751, 0.569], ["O", 0.9752, 0.0298, 0.8364], ["O", 0.2108, 0.2841, 0.8902], ["Si", 0.0735, 0.7068, 0.8644], ["O", 0.5915, 0.616, 0.7067], ["Si", 0.5656, 0.1695, 0.8146], ["Si", 0.1637, 0.6728, 0.6314], ["Si", 0.3514, 0.7784, 0.6583], ["O", 0.0365, 0.0538, 0.7623], ["O", 0.6762, 0.7391, 0.8568], ["O", 0.9712, 0.7469, 0.8417], ["O", 0.9388, 0.0617, 0.6968], ["O", 0.1696, 0.7829, 0.8586], ["Si", 0.3579, 0.8658, 0.9345], ["O", 0.9417, 0.7713, 0.5673], ["O", 0.7263, 0.5839, 0.962], ["Si", 0.8896, 0.5671, 0.7923], ["O", 0.094, 0.7103, 0.5204], ["O", 0.0248, 0.9024, 0.5161], ["O", 0.5534, 0.0028, 0.657], ["O", 0.5867, 0.0859, 0.921], ["O", 0.0886, 0.4038, 0.6906], ["O", 0.7592, 0.9824, 0.675], ["O", 0.8369, 0.2776, 0.8679], ["Si", 0.872, 0.37, 0.7584], ["Si", 0.3375, 0.9518, 0.7823], ["Si", 0.6768, 0.5813, 0.677], ["O", 0.1814, 0.5509, 0.789], ["Si", 0.0882, 0.3217, 0.7248], ["O", 0.4244, 0.5334, 0.6773], ["O", 0.4496, 0.9539, 0.7634], ["Si", 0.4008, 0.3581, 0.5011], ["O", 0.7073, 0.2993, 0.5125], ["Si", 0.9836, 0.6738, 0.9433], ["O", 0.1317, 0.2242, 0.5345], ["Si", 0.643, 0.9417, 0.6802], ["O", 0.506, 0.4235, 0.6232], ["O", 0.688, 0.4578, 0.679], ["O", 0.2446, 0.9968, 0.5581], ["O", 0.503, 0.2886, 0.4969], ["O", 0.5875, 0.4521, 0.9766], ["O", 0.4057, 0.0409, 0.6049], ["O", 0.0435, 0.6433, 0.981], ["O", 0.9874, 0.1444, 0.5754], ["Si", 0.6376, 0.6333, 0.9334], ["O", 0.7835, 0.6301, 0.6895], ["Si", 0.2381, 0.265, 0.55], ["O", 0.698, 0.3618, 0.6093], ["O", 0.2461, 0.7107, 0.7342], ["O", 0.1175, 0.6398, 0.5906], ["O", 0.5547, 0.3186, 0.5634], ["O", 0.2285, 0.5584, 0.54], ["O", 0.8348, 0.9603, 0.9582], ["O", 0.0529, 0.7077, 0.9089], ["O", 0.4251, 0.7224, 0.6889], ["O", 0.1387, 0.7435, 0.7887], ["Si", 0.2458, 0.0784, 0.6722], ["Si", 0.4922, 0.6021, 0.7945], ["Si", 0.2026, 0.1613, 0.9017], ["Si", 0.8916, 0.8878, 0.9287], ["Si", 0.4365, 0.9826, 0.6443], ["Si", 0.2177, 0.8298, 0.7221], ["O", 0.7763, 0.796, 0.6151], ["O", 0.3783, 0.7581, 0.9124], ["O", 0.6174, 0.9546, 0.7252], ["O", 0.9958, 0.3504, 0.7548], ["O", 0.9573, 0.1788, 0.5029], ["Si", 0.8536, 0.2219, 0.9087], ["O", 0.68, 0.7474, 0.929], ["Si", 0.6695, 0.0883, 0.5688], ["O", 0.3799, 0.4099, 0.4612], ["Si", 0.7005, 0.3466, 0.6994], ["Si", 0.7105, 0.6919, 0.8166], ["O", 0.6698, 0.2128, 0.8332], ["O", 0.9337, 0.2775, 0.936]]}, "definitions": "The barrier for holes is the channel's valence edge less the insulator's, and that for electrons is the insulator's conduction edge less the channel's. By our own rule, the glass's valence edge passes over one filled level for every 20 anions, which in oxides usually puts it 0.2 to 0.7 eV under the highest, and with nitrogen can put it further. Its conduction edge passes over up to as many empty levels that are spread over fewer than ten atoms.", "notes_on_the_results": {"caveats": ["The channel has next to no gap in this calculation, and any that the real one has would lower the barrier for electrons."]}, "run_times": ["r²SCAN and HSE06 on the channel's crystal in our DFT code (8 atoms): 59 s on 16 vCPUs (AMD EPYC).", "melt, quench and vibrations of the glass with PET-MAD, 6 runs (117 atoms): 2,438 to 2,602 s each on 4 vCPUs (AMD EPYC).", "r²SCAN relaxation of the glass in our DFT code, 6 runs (117 atoms): 114 to 294 s each on 16 vCPUs (AMD EPYC, Intel Xeon).", "levels of the glass in our DFT code, once with HSE06 and twice with dielectric-dependent PBE0, 6 runs (117 atoms): 205 to 374 s each on 16 vCPUs (AMD EPYC, Intel Xeon).", "melt and quench of the insulator on the channel with PET-MAD, 10 runs (301 atoms): 887 to 1,749 s each on 16 vCPUs (AMD EPYC, Intel Xeon).", "r²SCAN relaxation of the stack in our DFT code, 10 runs (301 atoms): 329 to 1,142 s each on 16 vCPUs (AMD EPYC, Intel Xeon)."]}